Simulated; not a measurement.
{"series": "on hydroxylated hexagonal La₂O₃(0001), with 10.0 OH per nm²: first HfL₄ binds at O–H and loses L as HL; and in this step H₂O replaces the grafted group's L with OH, releasing HL", "what_changes": "the ligand L", "about": "These values are gathered from the members' own records, and the series may have further members that aren't given here. A pair of members is compared in the methods that have both. The methods disagree on it if two put it in opposite orders, each by more than any stated margin, and it's otherwise too close to tell if one is within that margin. Signs are counted likewise. A percentage is null where the mean size is within the margin. Agreement between methods doesn't show that they're right.", "quantities": [{"quantity": "the barrier from the lowest earlier minimum on the surface to the saddle, in eV", "methods_and_checks": ["Plane-wave PAW DFT on slabs in the DFT code, with no zero-point terms. A learned potential proposed the structures, r²SCAN+rVV10 converged them, and any other method is a single point on those. This sort of step missed our check against measurements. Against 4 measured apparent activation energies, of silanes with silica's OH and of water with Al–CH₃, with zero-point terms added, r²SCAN+rVV10 was off by 0.27 eV on average (31% of their mean size), and too low in 2. On the same structures the error was 0.26 eV (30%) in HSE06-D3(BJ), 0.28 eV (33%) in rev-vdW-DF2, 0.48 eV (56%) in RPBE. Of 5 differences over 0.3 eV between those cases, r²SCAN+rVV10 had the right sign in 3, and was off by 0.45 eV (55%) on average. One reference was measured in supercritical CO₂, and one is our slope through two measured rates. No barrier of a metal precursor, or on a nitride, was checked. As a rough test of energies, one molecule's ligand exchanges in r²SCAN+rVV10 released this share of a whole cycle's measured heat, which includes the film's condensation: 72% for Al₂O₃. RPBE has no dispersion term, so can put a state that dispersion binds, as it does a large adsorbed molecule, far too high. The methods' agreement is therefore also counted without it."], "members": [{"member": "Cl", "note": "Its own record lists a doubt. It counts from the gas bound at another site.", "r²SCAN+rVV10": 1.13, "HSE06-D3(BJ)": 1.19, "rev-vdW-DF2": 1.06, "RPBE": 0.87, "ωB97M-V": 1.08}, {"member": "NEtMe", "note": "Its own record lists a doubt. It counts from the gas bound at another site.", "r²SCAN+rVV10": 0.28, "HSE06-D3(BJ)": 0.44, "rev-vdW-DF2": 0.34, "RPBE": 0.44, "ωB97M-V": 0.31}, {"member": "NMe₂", "note": "Only a later part of the step has a saddle."}], "agreement": {"margin": 0.03, "all methods but RPBE": {"on_each_member's_sign": {"agree": 2, "disagree": 0}, "on_each_pair's_order": {"agree": 1, "disagree": 0}}, "all methods": {"on_each_member's_sign": {"agree": 2, "disagree": 0}, "on_each_pair's_order": {"agree": 1, "disagree": 0}}, "HSE06-D3(BJ) against r²SCAN+rVV10": {"on_each_member's_sign": {"agree": 2, "disagree": 0}, "on_each_pair's_order": {"agree": 1, "disagree": 0}, "mean_difference": 0.11, "mean_absolute_difference_as_percent_of_the_mean_size": 15.6, "mean_absolute_difference_in_changes_between_members_as_percent_of_their_mean_size": 11.8}, "rev-vdW-DF2 against r²SCAN+rVV10": {"on_each_member's_sign": {"agree": 2, "disagree": 0}, "on_each_pair's_order": {"agree": 1, "disagree": 0}, "mean_difference": -0.005, "mean_absolute_difference_as_percent_of_the_mean_size": 9.2, "mean_absolute_difference_in_changes_between_members_as_percent_of_their_mean_size": 15.3}, "ωB97M-V against r²SCAN+rVV10": {"on_each_member's_sign": {"agree": 2, "disagree": 0}, "on_each_pair's_order": {"agree": 1, "disagree": 0}, "mean_difference": -0.01, "mean_absolute_difference_as_percent_of_the_mean_size": 5.7, "mean_absolute_difference_in_changes_between_members_as_percent_of_their_mean_size": 9.4}, "RPBE against r²SCAN+rVV10": {"on_each_member's_sign": {"agree": 2, "disagree": 0}, "on_each_pair's_order": {"agree": 1, "disagree": 0}, "mean_difference": -0.05, "mean_absolute_difference_as_percent_of_the_mean_size": 29.8, "mean_absolute_difference_in_changes_between_members_as_percent_of_their_mean_size": 49.4}}}, {"quantity": "the largest rise on the whole way from the reactants to the products, any desorption included, in eV", "methods_and_checks": ["Plane-wave PAW DFT on slabs in the DFT code, with no zero-point terms. A learned potential proposed the structures, r²SCAN+rVV10 converged them, and any other method is a single point on those. This sort of step missed our check against measurements. Against 4 measured apparent activation energies, of silanes with silica's OH and of water with Al–CH₃, with zero-point terms added, r²SCAN+rVV10 was off by 0.27 eV on average (31% of their mean size), and too low in 2. On the same structures the error was 0.26 eV (30%) in HSE06-D3(BJ), 0.28 eV (33%) in rev-vdW-DF2, 0.48 eV (56%) in RPBE. Of 5 differences over 0.3 eV between those cases, r²SCAN+rVV10 had the right sign in 3, and was off by 0.45 eV (55%) on average. One reference was measured in supercritical CO₂, and one is our slope through two measured rates. No barrier of a metal precursor, or on a nitride, was checked. As a rough test of energies, one molecule's ligand exchanges in r²SCAN+rVV10 released this share of a whole cycle's measured heat, which includes the film's condensation: 72% for Al₂O₃. RPBE has no dispersion term, so can put a state that dispersion binds, as it does a large adsorbed molecule, far too high. The methods' agreement is therefore also counted without it."], "members": [{"member": "Cl", "note": "Its own record lists a doubt. It counts from the gas bound at another site.", "r²SCAN+rVV10": 1.54, "HSE06-D3(BJ)": 1.63, "rev-vdW-DF2": 1.4, "RPBE": 0.92, "ωB97M-V": 1.46}, {"member": "NEtMe", "note": "Its own record lists a doubt.", "r²SCAN+rVV10": 0.63, "HSE06-D3(BJ)": 0.61, "rev-vdW-DF2": 0.51, "RPBE": 0.44, "ωB97M-V": 0.68}, {"member": "NMe₂", "note": "Only a later part of the step has a saddle."}], "agreement": {"margin": 0.03, "all methods but RPBE": {"on_each_member's_sign": {"agree": 2, "disagree": 0}, "on_each_pair's_order": {"agree": 1, "disagree": 0}}, "all methods": {"on_each_member's_sign": {"agree": 2, "disagree": 0}, "on_each_pair's_order": {"agree": 1, "disagree": 0}}, "HSE06-D3(BJ) against r²SCAN+rVV10": {"on_each_member's_sign": {"agree": 2, "disagree": 0}, "on_each_pair's_order": {"agree": 1, "disagree": 0}, "mean_difference": 0.035, "mean_absolute_difference_as_percent_of_the_mean_size": 5.1, "mean_absolute_difference_in_changes_between_members_as_percent_of_their_mean_size": 12.1}, "rev-vdW-DF2 against r²SCAN+rVV10": {"on_each_member's_sign": {"agree": 2, "disagree": 0}, "on_each_pair's_order": {"agree": 1, "disagree": 0}, "mean_difference": -0.13, "mean_absolute_difference_as_percent_of_the_mean_size": 12.0, "mean_absolute_difference_in_changes_between_members_as_percent_of_their_mean_size": 2.2}, "ωB97M-V against r²SCAN+rVV10": {"on_each_member's_sign": {"agree": 2, "disagree": 0}, "on_each_pair's_order": {"agree": 1, "disagree": 0}, "mean_difference": -0.015, "mean_absolute_difference_as_percent_of_the_mean_size": 6.0, "mean_absolute_difference_in_changes_between_members_as_percent_of_their_mean_size": 14.3}, "RPBE against r²SCAN+rVV10": {"on_each_member's_sign": {"agree": 2, "disagree": 0}, "on_each_pair's_order": {"agree": 1, "disagree": 0}, "mean_difference": -0.405, "mean_absolute_difference_as_percent_of_the_mean_size": 37.3, "mean_absolute_difference_in_changes_between_members_as_percent_of_their_mean_size": 47.3}}}, {"quantity": "the saddle's energy from the gas, in eV", "methods_and_checks": ["Plane-wave PAW DFT on slabs in the DFT code, with no zero-point terms. A learned potential proposed the structures, r²SCAN+rVV10 converged them, and any other method is a single point on those. This sort of step missed our check against measurements. Against 4 measured apparent activation energies, of silanes with silica's OH and of water with Al–CH₃, with zero-point terms added, r²SCAN+rVV10 was off by 0.27 eV on average (31% of their mean size), and too low in 2. On the same structures the error was 0.26 eV (30%) in HSE06-D3(BJ), 0.28 eV (33%) in rev-vdW-DF2, 0.48 eV (56%) in RPBE. Of 5 differences over 0.3 eV between those cases, r²SCAN+rVV10 had the right sign in 3, and was off by 0.45 eV (55%) on average. One reference was measured in supercritical CO₂, and one is our slope through two measured rates. No barrier of a metal precursor, or on a nitride, was checked. As a rough test of energies, one molecule's ligand exchanges in r²SCAN+rVV10 released this share of a whole cycle's measured heat, which includes the film's condensation: 72% for Al₂O₃. RPBE has no dispersion term, so can put a state that dispersion binds, as it does a large adsorbed molecule, far too high. The methods' agreement is therefore also counted without it."], "members": [{"member": "Cl", "note": "Its own record lists a doubt.", "r²SCAN+rVV10": 0.17, "HSE06-D3(BJ)": 0.26, "rev-vdW-DF2": 0.19, "RPBE": 0.47, "ωB97M-V": 0.2}, {"member": "NEtMe", "note": "Its own record lists a doubt.", "r²SCAN+rVV10": -0.58, "HSE06-D3(BJ)": -0.4, "rev-vdW-DF2": -0.44, "RPBE": 0.19, "ωB97M-V": -0.44}, {"member": "NMe₂", "note": "Only a later part of the step has a saddle."}], "agreement": {"margin": 0.03, "all methods but RPBE": {"on_each_member's_sign": {"agree": 2, "disagree": 0}, "on_each_pair's_order": {"agree": 1, "disagree": 0}}, "all methods": {"on_each_member's_sign": {"agree": 1, "disagree": 1}, "on_each_pair's_order": {"agree": 1, "disagree": 0}}, "HSE06-D3(BJ) against r²SCAN+rVV10": {"on_each_member's_sign": {"agree": 2, "disagree": 0}, "on_each_pair's_order": {"agree": 1, "disagree": 0}, "mean_difference": 0.135, "mean_absolute_difference_as_percent_of_the_mean_size": 36.0, "mean_absolute_difference_in_changes_between_members_as_percent_of_their_mean_size": 12.0}, "rev-vdW-DF2 against r²SCAN+rVV10": {"on_each_member's_sign": {"agree": 2, "disagree": 0}, "on_each_pair's_order": {"agree": 1, "disagree": 0}, "mean_difference": 0.08, "mean_absolute_difference_as_percent_of_the_mean_size": 21.3, "mean_absolute_difference_in_changes_between_members_as_percent_of_their_mean_size": 16.0}, "ωB97M-V against r²SCAN+rVV10": {"on_each_member's_sign": {"agree": 2, "disagree": 0}, "on_each_pair's_order": {"agree": 1, "disagree": 0}, "mean_difference": 0.085, "mean_absolute_difference_as_percent_of_the_mean_size": 22.7, "mean_absolute_difference_in_changes_between_members_as_percent_of_their_mean_size": 14.7}, "RPBE against r²SCAN+rVV10": {"on_each_member's_sign": {"agree": 1, "disagree": 1}, "on_each_pair's_order": {"agree": 1, "disagree": 0}, "mean_difference": 0.535, "mean_absolute_difference_as_percent_of_the_mean_size": 142.7, "mean_absolute_difference_in_changes_between_members_as_percent_of_their_mean_size": 62.7}}}, {"quantity": "the adsorption energy, in eV", "methods_and_checks": ["Plane-wave PAW DFT on slabs in the DFT code, with no zero-point terms. A learned potential proposed the structures, r²SCAN+rVV10 converged them, and any other method is a single point on those. This sort of step missed our check against measurements. Against 4 measured apparent activation energies, of silanes with silica's OH and of water with Al–CH₃, with zero-point terms added, r²SCAN+rVV10 was off by 0.27 eV on average (31% of their mean size), and too low in 2. On the same structures the error was 0.26 eV (30%) in HSE06-D3(BJ), 0.28 eV (33%) in rev-vdW-DF2, 0.48 eV (56%) in RPBE. Of 5 differences over 0.3 eV between those cases, r²SCAN+rVV10 had the right sign in 3, and was off by 0.45 eV (55%) on average. One reference was measured in supercritical CO₂, and one is our slope through two measured rates. No barrier of a metal precursor, or on a nitride, was checked. As a rough test of energies, one molecule's ligand exchanges in r²SCAN+rVV10 released this share of a whole cycle's measured heat, which includes the film's condensation: 72% for Al₂O₃. RPBE has no dispersion term, so can put a state that dispersion binds, as it does a large adsorbed molecule, far too high. The methods' agreement is therefore also counted without it."], "members": [{"member": "Cl", "note": "Its own record lists a doubt. In its adsorbed state a bond of the surface's own has already changed.", "r²SCAN+rVV10": -0.96, "HSE06-D3(BJ)": -0.93, "rev-vdW-DF2": -0.87, "RPBE": -0.39, "ωB97M-V": -0.88}, {"member": "NEtMe", "note": "Its own record lists a doubt. In its adsorbed state a bond of the surface's own has already changed.", "r²SCAN+rVV10": -0.86, "HSE06-D3(BJ)": -0.84, "rev-vdW-DF2": -0.78, "RPBE": -0.26, "ωB97M-V": -0.75}, {"member": "NMe₂", "note": "Its own record lists a doubt. In its adsorbed state a bond of the surface's own has already changed. Its path starts with one bond already parted, for which no saddle was located. Its barrier is out of a deeper well, in which a bond has already changed.", "r²SCAN+rVV10": -0.93, "HSE06-D3(BJ)": -0.88, "rev-vdW-DF2": -0.81, "RPBE": -0.33, "ωB97M-V": -0.87}], "agreement": {"margin": 0.03, "all methods but RPBE": {"on_each_member's_sign": {"agree": 3, "disagree": 0}, "on_each_pair's_order": {"agree": 1, "disagree": 0, "too_close_to_tell": 2}}, "all methods": {"on_each_member's_sign": {"agree": 3, "disagree": 0}, "on_each_pair's_order": {"agree": 1, "disagree": 0, "too_close_to_tell": 2}}, "HSE06-D3(BJ) against r²SCAN+rVV10": {"on_each_member's_sign": {"agree": 3, "disagree": 0}, "on_each_pair's_order": {"agree": 2, "disagree": 0, "too_close_to_tell": 1}, "mean_difference": 0.0333, "mean_absolute_difference_as_percent_of_the_mean_size": 3.6, "mean_absolute_difference_in_changes_between_members_as_percent_of_their_mean_size": 30.0}, "rev-vdW-DF2 against r²SCAN+rVV10": {"on_each_member's_sign": {"agree": 3, "disagree": 0}, "on_each_pair's_order": {"agree": 1, "disagree": 0, "too_close_to_tell": 2}, "mean_difference": 0.0967, "mean_absolute_difference_as_percent_of_the_mean_size": 10.5, "mean_absolute_difference_in_changes_between_members_as_percent_of_their_mean_size": 40.0}, "ωB97M-V against r²SCAN+rVV10": {"on_each_member's_sign": {"agree": 3, "disagree": 0}, "on_each_pair's_order": {"agree": 2, "disagree": 0, "too_close_to_tell": 1}, "mean_difference": 0.0833, "mean_absolute_difference_as_percent_of_the_mean_size": 9.1, "mean_absolute_difference_in_changes_between_members_as_percent_of_their_mean_size": 50.0}, "RPBE against r²SCAN+rVV10": {"on_each_member's_sign": {"agree": 3, "disagree": 0}, "on_each_pair's_order": {"agree": 2, "disagree": 0, "too_close_to_tell": 1}, "mean_difference": 0.59, "mean_absolute_difference_as_percent_of_the_mean_size": 64.4, "mean_absolute_difference_in_changes_between_members_as_percent_of_their_mean_size": 30.0}}}, {"quantity": "the reaction energy, in eV", "methods_and_checks": ["Plane-wave PAW DFT on slabs in the DFT code, with no zero-point terms. A learned potential proposed the structures, r²SCAN+rVV10 converged them, and any other method is a single point on those. This sort of step missed our check against measurements. Against 4 measured apparent activation energies, of silanes with silica's OH and of water with Al–CH₃, with zero-point terms added, r²SCAN+rVV10 was off by 0.27 eV on average (31% of their mean size), and too low in 2. On the same structures the error was 0.26 eV (30%) in HSE06-D3(BJ), 0.28 eV (33%) in rev-vdW-DF2, 0.48 eV (56%) in RPBE. Of 5 differences over 0.3 eV between those cases, r²SCAN+rVV10 had the right sign in 3, and was off by 0.45 eV (55%) on average. One reference was measured in supercritical CO₂, and one is our slope through two measured rates. No barrier of a metal precursor, or on a nitride, was checked. As a rough test of energies, one molecule's ligand exchanges in r²SCAN+rVV10 released this share of a whole cycle's measured heat, which includes the film's condensation: 72% for Al₂O₃. RPBE has no dispersion term, so can put a state that dispersion binds, as it does a large adsorbed molecule, far too high. The methods' agreement is therefore also counted without it."], "members": [{"member": "Cl", "note": "Its own record lists a doubt.", "r²SCAN+rVV10": 0.57, "HSE06-D3(BJ)": 0.7, "rev-vdW-DF2": 0.54, "RPBE": 0.52, "ωB97M-V": 0.58}, {"member": "NEtMe", "note": "Its own record lists a doubt.", "r²SCAN+rVV10": -0.61, "HSE06-D3(BJ)": -0.43, "rev-vdW-DF2": -0.52, "RPBE": -1.15, "ωB97M-V": -0.6}, {"member": "NMe₂", "note": "Its own record lists a doubt. Its barrier is out of a deeper well, in which a bond has already changed.", "r²SCAN+rVV10": -0.68, "HSE06-D3(BJ)": -0.63, "rev-vdW-DF2": -0.68, "RPBE": -1.12, "ωB97M-V": -0.67}], "agreement": {"margin": 0.03, "all methods but RPBE": {"on_each_member's_sign": {"agree": 3, "disagree": 0}, "on_each_pair's_order": {"agree": 3, "disagree": 0}}, "all methods": {"on_each_member's_sign": {"agree": 3, "disagree": 0}, "on_each_pair's_order": {"agree": 2, "disagree": 0, "too_close_to_tell": 1}}, "HSE06-D3(BJ) against r²SCAN+rVV10": {"on_each_member's_sign": {"agree": 3, "disagree": 0}, "on_each_pair's_order": {"agree": 3, "disagree": 0}, "mean_difference": 0.12, "mean_absolute_difference_as_percent_of_the_mean_size": 19.4, "mean_absolute_difference_in_changes_between_members_as_percent_of_their_mean_size": 10.4}, "rev-vdW-DF2 against r²SCAN+rVV10": {"on_each_member's_sign": {"agree": 3, "disagree": 0}, "on_each_pair's_order": {"agree": 3, "disagree": 0}, "mean_difference": 0.02, "mean_absolute_difference_as_percent_of_the_mean_size": 6.5, "mean_absolute_difference_in_changes_between_members_as_percent_of_their_mean_size": 9.6}, "ωB97M-V against r²SCAN+rVV10": {"on_each_member's_sign": {"agree": 3, "disagree": 0}, "on_each_pair's_order": {"agree": 3, "disagree": 0}, "mean_difference": 0.01, "mean_absolute_difference_as_percent_of_the_mean_size": 1.6, "mean_absolute_difference_in_changes_between_members_as_percent_of_their_mean_size": 0.0}, "RPBE against r²SCAN+rVV10": {"on_each_member's_sign": {"agree": 3, "disagree": 0}, "on_each_pair's_order": {"agree": 2, "disagree": 0, "too_close_to_tell": 1}, "mean_difference": -0.343, "mean_absolute_difference_as_percent_of_the_mean_size": 55.4, "mean_absolute_difference_in_changes_between_members_as_percent_of_their_mean_size": 39.2}}}]}